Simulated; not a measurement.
{"formula": "Cs2KNpCl6", "space_group": "R-3m", "property": "magnetic ground state among collinear orders", "method": {"name": "r²SCAN+U (U = 1 eV on Np)", "program": "dft", "known_error": "Our tests don't give its error for the magnetic order of a compound of Np or Pu, and it can choose the wrong order, or give one to a crystal that really has none."}, "notes": ["The moments are spins alone, and a site's is that within a sphere whose radius is about 0.4 of its atom's shortest bond.", "The values with spin–orbit coupling rest on a further run, with no atom moved and the spins started along c. All the others leave it out. A small change in an actinide's spin doesn't show that the coupling matters little.", "The moments on neptunium are the spins alone, without the orbital moment, which opposes the spin and is usually as large or larger. The real moments on neptunium, and their order, may be quite different, or they may vanish."], "caution": "Some of these results are doubtful; see the notes after them.", "values": {"magnetic_order": "ferromagnetic", "kind_of_order_is_decided_in_this_method": false, "net_moment_μB_per_formula_unit": 4.0, "magnetisation_T": 0.13, "site_moments_μB": {"Np": 3.69}, "with_spin_orbit": {"sizes_of_spin_moments_μB": {"Np": 3.56}, "net_spin_moment_μB_per_formula_unit": 3.88}, "without_it_on_the_same_k_points": {"sizes_of_spin_moments_μB": {"Np": 3.69}, "net_spin_moment_μB_per_formula_unit": 4.0}, "list_of_orders": [{"order": "spins opposed in half of the Np–Np pairs at 8.07 Å", "energy_meV_per_magnetic_atom": -0.1}, {"order": "spins opposed in 2/3 of the Np–Np pairs at 8.07 Å", "energy_meV_per_magnetic_atom": 0.0}, {"order": "parallel spins", "energy_meV_per_magnetic_atom": 0}]}, "structure": {"cell": {"a": 8.066, "c": 19.801}, "sites": [["Cs", "6c", 0, 0, 0.2592], ["K", "3a", 0, 0, 0], ["Np", "3b", 0, 0, 0.5], ["Cl", "18h", 0.1568, 0.8432, 0.5826]], "relaxed_in": "r²SCAN+U (U = 1 eV on Np)", "starting_structure": "a calculated one from the Open Quantum Materials Database"}, "ground_state": {"method": "r²SCAN+U", "program": "dft", "energy_above_hull_meV_per_atom": 22}, "notes_on_the_results": {"notes": ["By their coarse meshes of k-points, the list's energies can be several meV off.", "The magnetic order is undecided, since the lowest states are too close to rank with confidence. One of them has opposed spins and no net moment, and the values are for another. The spins lie 8.1 Å or more apart and hardly couple, so they would be paramagnetic at all but the lowest temperatures.", "This is the lowest state found from four collinear starts. The list's distances and energies, per Np, are from rougher runs with fewer k-points, on the structure relaxed from parallel spins. With the full k-points, and relaxed only where that promised a gain, the best other state lies within 0.1 meV per Np of it.", "The electrons with a U may settle in several states, and this is the lowest that a search found in this cell."]}}